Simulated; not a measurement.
{"formula": "PaSiB", "space_group": "P-6m2", "property": "Bader charges", "method": {"name": "r²SCAN, with Bader's analysis of the density", "program": "our DFT code", "known_error": "In our tests on over 100 crystals, our DFT code's and VASP's mean charges of an element differed by 0.01 e in the median, and by about 0.3 e at most, in perchlorates, where our DFT code's match a calculation with all the electrons."}, "notes": ["A Bader charge is not an oxidation state: in a salt it's usually smaller, and in an alloy it also counts how the atoms share the space.", "Our own script averages the atoms' charges, and gives any maximum of the density on a bond between two like atoms of a non-metal or metalloid to those atoms.", "Electrons between the atoms, as in an electride, count as an atom's unless the density has a maximum there.", "The values leave out spin–orbit coupling.", "The remaining notes are on the crystal's structure and ground state.", "Few compounds of Pa have been made, so a missing competing phase is likelier than usual.", "DFT can miss strong correlation in the 5f bands of protactinium, so the real states at the Fermi level may be quite different."], "structure": {"cell": {"a": 3.522, "c": 4.223}, "sites": [["Pa", "1a", 0, 0, 0], ["Si", "1d", "1/3", "2/3", 0.5], ["B", "1f", "2/3", "1/3", 0.5]], "relaxed_in": "r²SCAN", "starting_structure": "a calculated one from the Open Quantum Materials Database"}, "values": {"mean_charges_e": {"Pa": 1.4, "Si": 0.66, "B": -2.06}, "mean_basin_volumes_Å3": {"Pa": 20.0, "Si": 11.1, "B": 14.3}}, "ground_state": {"method": "r²SCAN", "program": "our DFT code", "energy_above_hull_meV_per_atom": 13, "magnetic_order": "none"}, "run_times": {"this_property": ["Our DFT code, r²SCAN single point with Bader charges (3 atoms, 5,776 k-points): 15 s on 4 vCPUs (AMD EPYC)."]}}